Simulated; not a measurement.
{"formula": "SrCaCuF6", "space_group": "C2/c", "property": "magnetic ground state among collinear orders", "method": {"name": "r²SCAN+U (U = 3 eV on Cu)", "program": "dft", "known_error": "It can choose the wrong order, or give one to a crystal that really has none, and on three antiferromagnets of divalent Cu in our tests, r²SCAN with a U made the strongest coupling 1.3 to 1.9 times the measured one. Its competing phases and elements may have used any of our builds. Put on one zero, their energies agreed within 0.13 meV per atom in nine of ten, but about one magnetic run in fifty ended in another state."}, "notes": ["The moments are spins alone, and a site's is that within a sphere whose radius is about 0.4 of its atom's shortest bond.", "A label such as F3 counts that element's sites, in the structure's order.", "In our tests on five chlorides and bromides, the gap in r²SCAN with a U was up to 1.5 eV too narrow. We have tested no fluoride, whose gap may be several eV too narrow.", "With a U, an order of the d orbitals can distort a crystal far more than it really does."], "caution": "Some of these results are doubtful; see the notes after them.", "values": {"magnetic_order": "ferromagnetic", "kind_of_order_is_decided_in_this_method": false, "net_moment_μB_per_formula_unit": 1.0, "magnetisation_T": 0.084, "site_moments_μB": {"Cu": 0.82, "F3": 0.05}}, "structure": {"cell": {"a": 5.478, "b": 9.878, "c": 10.265, "beta": 91.49}, "sites": [["Sr", "4a", 0, 0, 0], ["Ca", "4e", 0, 0.3345, 0.25], ["Cu", "4e", 0, 0.6633, 0.25], ["F", "8f", 0.1464, 0.4925, 0.6371], ["F", "8f", 0.1518, 0.1845, 0.6349], ["F", "8f", 0.2055, 0.1659, 0.1468]], "relaxed_in": "r²SCAN+U (U = 3 eV on Cu)", "starting_structure": "a calculated one from the Alexandria database"}, "ground_state": {"method": "r²SCAN+U", "program": "dft", "energy_above_hull_meV_per_atom": 96}, "notes_on_the_results": {"notes": ["The lowest orders that were compared lie within 1 meV per magnetic atom of each other, so in this method the crystal would order only below about 10 K, if at all, unless other pairs of spins couple more strongly.", "The crystal's relaxation began in space group P-31c with 18 atoms in the primitive cell, and didn't keep that symmetry.", "The magnetic order is undecided, since the lowest states are too close to rank with confidence. One of them has opposed spins and no net moment, and the values are for another.", "This is the lowest state found from 11 collinear starts. With the full k-points, and relaxed only where that promised a gain, the best other state, in which the share of Cu–Cu pairs that are opposed is none at 5.48 Å, none at 5.65 Å and all at 6.00 Å, lies within 0.1 meV per Cu of it. The gap depends on the order: in r²SCAN+U and on the same k-points, another state, with opposed spins and no net moment, has a gap that is 0.09 eV wider.", "The electrons with a U may settle in several states, and this is the lowest that a search found in this cell. The orbitals with a U have less symmetry than the starting structure, and the atoms were free to follow. A run that starts from free atoms' orbitals, with high parallel spins, ends instead in a metal. That lies 67 meV per atom above the lowest state that a search of the orbitals finds, with both on a starting guess that a learned potential had relaxed and DFT hadn't."]}}